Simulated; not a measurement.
{"formula": "Sc3ZrO", "space_group": "Cm", "property": "magnetic ground state among collinear orders", "method": {"name": "r²SCAN", "program": "dft", "known_error": "On metals with no moment on V to Ni or in an f shell in our tests, it told rightly whether a magnet has a net moment or is an antiferromagnet in 4 of 7, gave moments to 7 of 18 that have no magnetic order, and made weak magnets' moments several times too large. Its competing phases and elements may have used one too. Put on one zero, their energies agreed within 0.13 meV per atom in nine of ten, but about one magnetic run in fifty ended in another state."}, "notes": ["The moments are spins alone, and a site's is that within a sphere whose radius is about 0.4 of its atom's shortest bond.", "A label such as Sc2 counts that element's sites, in the structure's order.", "r²SCAN can give a metal moments that are too large, or that the real one lacks, and can choose the wrong order."], "caution": "Some of these results are doubtful; see the notes after them.", "structure": {"cell": {"a": 10.369, "b": 6.43, "c": 5.758, "beta": 90.08}, "sites": [["Sc", "2a", 0, 0, 0], ["Sc", "2a", 0.2385, 0, 0.6424], ["Sc", "4b", 0.0004, 0.2483, 0.4583], ["Sc", "4b", 0.2515, 0.2514, 0.1649], ["Zr", "2a", 0.5039, 0, 0.9431], ["Zr", "2a", 0.7605, 0, 0.6494], ["O", "2a", 0.1305, 0, 0.3104], ["O", "2a", 0.8724, 0, 0.3078]], "relaxed_in": "r²SCAN", "starting_structure": "a calculated one from the Alexandria database"}, "values": {"magnetic_order": "antiferromagnetic", "kind_of_order_is_decided_in_this_method": true, "net_moment_μB_per_formula_unit": 0.0, "site_moments_μB": {"Sc2": [0.1, -0.1], "Sc3": [0.08, -0.08, 0.0], "Sc4": [0.09, -0.09, 0.04, -0.04], "Zr1": [0.52, -0.52], "Zr2": [0.17, -0.17]}, "list_of_orders": [{"order": "the ground state's order (spins opposed in none of the Zr1–Zr1 pairs at 5.77 Å and half at 6.10 Å)", "energy_meV_per_magnetic_atom": -14.0}, {"order": "spins opposed in all of the Zr1–Zr1 pairs at 5.77 Å and half at 6.10 Å (0.4 μB on Zr)", "energy_meV_per_magnetic_atom": -13.9}, {"order": "parallel spins (0.3 μB on Zr)", "energy_meV_per_magnetic_atom": 0}]}, "ground_state": {"method": "r²SCAN", "program": "dft", "energy_above_hull_meV_per_atom": 34}, "notes_on_the_results": {"notes": ["By their coarse meshes of k-points, the list's energies can be several meV off.", "Spins are parallel out to 5.76 Å, and opposed in half of the Zr1–Zr1 pairs at 6.10 Å and in all at 6.43 Å. That leaves out the Zr atoms with smaller moments. The spins form alternating (110) layers, 5.5 Å apart.", "This is the lowest state found from 13 collinear starts. The list's distances and energies, per magnetic atom, are from rougher runs with fewer k-points, on the structure relaxed from parallel spins. With the two compared states relaxed and with the full k-points, this state lies 21 meV per magnetic atom below parallel spins. The list leaves out further states, from +3.0 up. The atoms that count as magnetic here are half of the Zr."]}}